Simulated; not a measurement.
{"conductor": "Rh (fcc)", "boundary": "Σ5 (310)[001] symmetric tilt boundary", "disorientation_deg": 36.9, "guest": "N", "series": ["The resistance that guests add to the Σ5 (310)[001] symmetric tilt boundary of Rh (fcc)", "The resistance that N adds to conductors' grain boundaries"], "method": "Landauer transmission at zero bias between two semi-infinite perfect crystals, from plane-wave PAW DFT in our DFT code, in r²SCAN, PBEsol and LAK (the meta-GGA of Lebeda, Aschebrock and Kümmel), all on one structure. The junction's potential comes from a slab of 81 atoms, with about 15 Å or more of each crystal, k-points that span 38 Å or more, a Gaussian smearing of 0.1 eV and no search for lower electronic states. Each crystal's potential comes from a bulk run of its own. The plane waves fade out smoothly around 510 eV in r²SCAN, 480 eV in PBEsol and 570 eV in LAK. The conductance per area, G, is averaged over the electrons' energies at 300 K, with the atoms at rest, and is summed over 529 inequivalent k-points in r²SCAN, which the program refined. With G₁ and G₂ the perfect crystals' ballistic conductances, the specific resistance is 1/G − (1/G₁ + 1/G₂)/2, a formula that takes the arriving electrons' directions to be randomised. 1 fΩ m² is 10⁻¹⁵ Ω m². Those sizes and methods are of the cell with 4.38 guests per nm². The clean boundary has the same cutoffs, in its own repeat.", "structure_found_by": "The clean boundary is flat, ordered and at 0 K. 3,467 trials on interatomic potentials, ranked by the learned potential PET-MAD, proposed its forms. r²SCAN relaxed the best in a periodic bicrystal, whose boundaries are about 12 Å apart, and this is the lowest that ended soundly, or the simplest that ties with it. It was then set between two perfect crystals at r²SCAN's lattice, which were held at the offset of that bicrystal's grains, and r²SCAN relaxed the 18 Å between them again, in a slab with about 7 Å or more of each. At 1.09 guests per nm², a learned potential proposed the guest's sites, r²SCAN relaxed 7 of them, and the lowest sound one was taken. Each denser cell starts from that site in a smaller repeat, with no new search, so it needn't be the lowest form at its coverage, and whether it would form wasn't calculated. Every cell was relaxed as a bicrystal with guests at one of its two boundaries, whose grains could part and slide, and then between perfect crystals as the clean one was. The guests are an ordered array, and not a random one. The dilute guest had no moment over 0.1 μB, so no cell has spin.", "tests": "On 15 ordered grain boundaries in 11 conductors, 25 Å of each crystal in the slab changed the resistance by at most 0.5%. Relaxing a region about 10 Å thicker around each of those boundaries changed its resistance by at most 2%. As a second code, SIESTA with TBtrans repeated 200 of our smaller ordered boundaries in PBEsol, on the same structures and by the same formula. Of those, 95 had a guest, and 183 were drawn at random. It gave no result on 2 more. Our DFT code's whole resistance differed from SIESTA's by a median 1.3%, and by at most 20%. In seven null tests, in which the guest was the host's own atom in a shaken supercell, the resistance came within 1.5% of the clean boundary's, and our margin for a real change is twice that. Without the refined run, what the guests add in the main method moved by a median 0.2% of the clean boundary's resistance, and by at most 3%, in 51 cells of 19 cases. A null test at copper's coherent twin was then 3.6% off, so without that run the margin is 7% at a boundary that reflects under a tenth.", "lab_check": "We found no usable measurement of what a known amount of an impurity adds to a boundary's resistance. On elemental metals' clean boundaries this method missed its lab check, as in earlier studies, since real polycrystals resisted up to several times as much.", "the_dilute_site": {"about": "In r²SCAN, PBEsol and RPBE, on r²SCAN's structures, scaled to each method's lattice, at a fixed length and at 0 K. A negative energy favours the boundary over the guest's lowest site in the bulk. In 20 tests, twice the area moved such an energy by about 0.04 eV on average (3 to 6% of the mean size), and by 0.2 eV at most. The lab check above isn't of these energies.", "sort": "an added atom", "distance_from_the_boundary's_plane_A": 0.52, "segregation_energy_eV": {"r²SCAN": -1.34, "PBEsol": -1.31, "RPBE": -1.18}}, "by_coverage": [{"guests_per_nm2": 1.09, "guests'_spacing_along_their_rows_and_between_those_A": [9.7, 9.5], "doubts": ["Some of these results are doubtful; see the notes after them."], "results": {"r²SCAN": {"specific_resistance_fOhm_m2": 0.533, "conductance_per_fOhm_m2": 1.046, "perfect_crystal's_ballistic_conductance_per_fOhm_m2": 2.36, "percent_of_channels_reflected": 55.7, "program's_estimate_of_the_k_sum's_error_in_the_conductance_percent": 0.9}, "PBEsol": {"specific_resistance_fOhm_m2": 0.548, "conductance_per_fOhm_m2": 1.027, "perfect_crystal's_ballistic_conductance_per_fOhm_m2": 2.35, "percent_of_channels_reflected": 56.3, "program's_estimate_of_the_k_sum's_error_in_the_conductance_percent": 1.0}, "LAK": {"specific_resistance_fOhm_m2": 0.514, "conductance_per_fOhm_m2": 1.071, "perfect_crystal's_ballistic_conductance_per_fOhm_m2": 2.38, "percent_of_channels_reflected": 55.0, "program's_estimate_of_the_k_sum's_error_in_the_conductance_percent": 0.8}}, "clean_boundary's_specific_resistance_fOhm_m2": {"r²SCAN": 0.525, "PBEsol": 0.543, "LAK": 0.502}, "added_resistance_fOhm_m2": {"r²SCAN": 0.008, "PBEsol": 0.005, "LAK": 0.012}, "added_as_percent_of_the_clean": {"r²SCAN": 2, "PBEsol": 1, "LAK": 2}, "agreement": "The change is within our margin of 3% in every method.", "in_r²SCAN": {"guest's_neighbours_within_1.25_times_its_shortest_bonds_A": {"Rh": [1.95, 1.97, 1.99, 1.99, 1.99]}, "widening_over_the_clean_boundary_A": 0.07, "grains'_slide_from_the_start_A": 0.09, "largest_change_in_a_distance_under_3.5_A_from_the_start_A": 0.07, "guest's_Bader_charge_e": -0.85}, "notes_on_the_results": {"doubts": ["In r²SCAN and PBEsol and LAK this cell or the clean one lacks the second, refined self-consistent run, so their difference is less sure.", "In the transmission's longer slab r²SCAN leaves a force of 0.12 eV/Å on a relaxed atom."]}}, {"guests_per_nm2": 4.38, "guests'_spacing_along_their_rows_and_between_those_A": [3.8, 6.0], "doubts": ["Some of these results are doubtful; see the notes after them."], "results": {"r²SCAN": {"specific_resistance_fOhm_m2": 0.623, "conductance_per_fOhm_m2": 0.9562, "perfect_crystal's_ballistic_conductance_per_fOhm_m2": 2.36, "percent_of_channels_reflected": 59.5, "program's_estimate_of_the_k_sum's_error_in_the_conductance_percent": 0.8}, "PBEsol": {"specific_resistance_fOhm_m2": 0.631, "conductance_per_fOhm_m2": 0.9467, "perfect_crystal's_ballistic_conductance_per_fOhm_m2": 2.35, "percent_of_channels_reflected": 59.7, "program's_estimate_of_the_k_sum's_error_in_the_conductance_percent": 0.8}, "LAK": {"specific_resistance_fOhm_m2": 0.608, "conductance_per_fOhm_m2": 0.9727, "perfect_crystal's_ballistic_conductance_per_fOhm_m2": 2.38, "percent_of_channels_reflected": 59.1, "program's_estimate_of_the_k_sum's_error_in_the_conductance_percent": 0.8}}, "clean_boundary's_specific_resistance_fOhm_m2": {"r²SCAN": 0.525, "PBEsol": 0.543, "LAK": 0.502}, "added_resistance_fOhm_m2": {"r²SCAN": 0.098, "PBEsol": 0.088, "LAK": 0.106}, "added_as_percent_of_the_clean": {"r²SCAN": 19, "PBEsol": 16, "LAK": 21}, "agreement": "All 3 methods with a value have it raise the resistance, by 16% to 21%.", "in_r²SCAN": {"guest's_neighbours_within_1.25_times_its_shortest_bonds_A": {"Rh": [1.92, 1.92, 1.92, 2.0, 2.09]}, "widening_over_the_clean_boundary_A": 0.24, "grains'_slide_from_the_start_A": 0.34, "largest_change_in_a_distance_under_3.5_A_from_the_start_A": 0.26, "guest's_Bader_charge_e": -0.9}, "notes_on_the_results": {"doubts": ["In r²SCAN and PBEsol and LAK this cell or the clean one lacks the second, refined self-consistent run, so their difference is less sure.", "In the transmission's longer slab r²SCAN leaves a force of 0.13 eV/Å on a relaxed atom."]}}], "the_boundary": {"about": "In r²SCAN, for the clean boundary in the periodic bicrystal. A bond joins atoms within 3.24 Å. An atom is disturbed if its neighbours lie, as a root mean square, over a tenth of the shortest bond from their places in either grain.", "lattice_constants_A": [3.801, 3.801, 3.801], "energy_J_m2": 1.458, "excess_volume_A3_per_A2": 0.35, "repeat's_area_A2": 22.8, "the_boundary's_plane_is": "a glide plane", "disturbed_atoms_per_nm2": 35.0, "net_bonds_missing_per_nm2": 26.3, "shortest_distances_A": {"bicrystal": {"Rh–Rh": 2.45}, "bulk": {"Rh–Rh": 2.69}}}, "structure_at_4.38_guests_per_nm2": {"guest's_place_among_the_atoms_between_counted_from_0": 14, "repeat_in_the_plane_A": [[3.8006, 0.0, 0.0], [0.0, 6.0093, 0.0]], "lower_crystal": {"fills_the_heights_below_A": 2.576, "vectors_A": [[-3.8006, 0.0, 0.0], [0.0, -6.0093, 0.0], [1.9003, -1.8028, 0.6009]], "atoms_A": [["Rh", -0.001, 4.52, 5.881]]}, "atoms_between_A": [["Rh", 1.899, 1.511, 2.882], ["Rh", -0.001, 5.717, 3.481], ["Rh", 1.899, 3.92, 4.077], ["Rh", -0.001, 2.116, 4.676], ["Rh", 1.899, 0.314, 5.283], ["Rh", -0.001, 4.518, 5.88], ["Rh", 1.899, 2.719, 6.487], ["Rh", -0.001, 0.926, 7.077], ["Rh", 1.899, 5.133, 7.692], ["Rh", -0.001, 3.301, 8.282], ["Rh", 1.899, 1.534, 8.874], ["Rh", -0.001, 5.7, 9.45], ["Rh", 1.899, 3.883, 10.036], ["Rh", -0.001, 2.382, 10.989], ["N", -0.001, 0.484, 11.287], ["Rh", 1.899, 0.236, 11.361], ["Rh", 1.899, 3.566, 12.526], ["Rh", -0.001, 5.446, 13.094], ["Rh", 1.9, 1.268, 13.774], ["Rh", -0.001, 3.035, 14.274], ["Rh", 1.9, 4.85, 14.856], ["Rh", -0.001, 0.659, 15.514], ["Rh", 1.9, 2.467, 16.11], ["Rh", -0.001, 4.254, 16.697], ["Rh", 1.9, 0.046, 17.282], ["Rh", -0.001, 1.849, 17.906], ["Rh", 1.9, 3.657, 18.508], ["Rh", -0.001, 5.45, 19.094], ["Rh", 1.9, 1.248, 19.701], ["Rh", -0.001, 3.052, 20.302], ["Rh", 1.9, 4.856, 20.901]], "upper_crystal": {"fills_the_heights_above_A": 21.204, "vectors_A": [[3.8006, 0.0, 0.0], [0.0, 6.0093, 0.0], [-1.9003, 1.8028, 0.6009]], "atoms_A": [["Rh", -0.001, 1.853, 17.899]]}}, "run_times": ["r²SCAN relaxation between two leads, in our DFT code (54 atoms): 8 s on one H200.", "r²SCAN relaxation of a bicrystal and its third vector, in our DFT code, 2 runs (152 to 153 atoms): 153 to 461 s each on 32 vCPUs (AMD EPYC, Intel Xeon).", "r²SCAN relaxation between two leads, in our DFT code, 2 runs (55 to 217 atoms): 482 to 1,024 s each on 32 vCPUs (AMD EPYC 9755, Intel Xeon).", "r²SCAN transmission in our DFT code (321 atoms): 495 s on one H100.", "PBEsol transmission in our DFT code (321 atoms): 360 s on one H100.", "LAK transmission in our DFT code, 2 runs (80 to 321 atoms): 40 to 376 s each on one H100.", "r²SCAN transmission in our DFT code, 2 runs (80 to 81 atoms): 1,021 to 1,256 s each on 32 vCPUs (AMD EPYC 9755, Intel Xeon).", "PBEsol transmission in our DFT code, 2 runs (80 to 81 atoms): 612 to 653 s each on 32 vCPUs (Intel Xeon).", "r²SCAN relaxation of a bicrystal and its third vector, in our DFT code, 2 runs (38 to 39 atoms): 38 to 136 s each on 16 vCPUs (AMD EPYC, Intel Xeon).", "LAK transmission in our DFT code (81 atoms): 637 s on 32 vCPUs (AMD EPYC)."]}